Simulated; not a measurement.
{"formula": "BaBiO3", "space_group": "R3", "property": "Bader charges", "method": {"name": "r²SCAN, with Bader's analysis of the density", "program": "our DFT code", "known_error": "In our tests on over 100 crystals, our DFT code's and VASP's mean charges of an element differed by 0.01 e in the median, and by about 0.3 e at most, in perchlorates, where our DFT code's match a calculation with all the electrons."}, "notes": ["Sites are numbered by element in the order of the structure's list, and are given only where an element's atoms differ by 0.05 e or more.", "A Bader charge is not an oxidation state: in a salt it's usually smaller, and in an alloy it also counts how the atoms share the space.", "Our own script averages the atoms' charges, and gives any maximum of the density on a bond between two like atoms of a non-metal or metalloid to those atoms.", "The values leave out spin–orbit coupling.", "The remaining notes are on the crystal's structure and ground state.", "The gap in r²SCAN is typically 20 to 30% too narrow, by our tests."], "caution": "The crystal's structure or ground state is in some doubt; see the notes after the results.", "structure": {"cell": {"a": 6.119, "c": 16.812}, "sites": [["Ba", "3a", 0, 0, 0], ["Ba", "3a", 0, 0, 0.2595], ["Bi", "3a", 0, 0, 0.4737], ["Bi", "3a", 0, 0, 0.7827], ["O", "9b", 0.0659, 0.3884, 0.5281], ["O", "9b", 0.0804, 0.7446, 0.3841]], "relaxed_in": "r²SCAN", "starting_structure": "a calculated one from the Alexandria database"}, "values": {"mean_charges_e": {"Ba": 1.59, "Bi": 2.21, "O": -1.27}, "charges_of_unlike_sites_e": {"Bi1": 1.9, "Bi2": 2.52}, "mean_basin_volumes_Å3": {"Ba": 25.0, "Bi": 16.6, "O": 16.4}}, "ground_state": {"method": "r²SCAN", "program": "our DFT code", "energy_above_hull_meV_per_atom": 91, "magnetic_order": "none"}, "notes_on_the_results": {"notes": ["The remaining notes are on the crystal's structure and ground state.", "The crystal lies 91 meV per atom above another structure of this formula, a measured one (COD 2100570) in space group C2/m."]}, "run_times": {"this_property": ["Our DFT code, r²SCAN single point with Bader charges (10 atoms, 6×6×6 k-mesh): 27 s on 4 vCPUs (Intel Xeon)."]}}